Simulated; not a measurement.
{"formula": "TlBSe2S", "space_group": "Cc", "property": "relaxed structure and formation energy", "method": {"name": "r²SCAN+rVV10", "program": "our DFT code"}, "notes": ["A learned potential took the relaxation's first steps, and DFT finished it. No distortion of lower symmetry was looked for, except any that an order of spins or orbitals brings, so the crystal may be unstable against one.", "The values with spin–orbit coupling rest on a further run, with no atom moved. All the others leave it out. In our tests on six compounds, our DFT code and VASP differed by 0.01 eV per atom on average in the coupling's effect on the formation energy.", "The hull is built from a list of measured and predicted phases of these elements, in the same method. Most of those were relaxed by a learned potential and then loosely by DFT, which in a few left the potential's cell as it was.", "Without spin–orbit coupling, which lowers free atoms of Tl, Pb, Bi and Po, the cohesive energy is too high.", "A label such as Se1 counts that element's sites, in the structure's order.", "Our list of phases has no other structure of this formula, so none was compared.", "Without spin–orbit coupling, a narrow gap in r²SCAN+rVV10 of a compound of Sb, Te, Hg or Tl can be too wide as well as too narrow."], "values": {"formation_energy_eV_per_atom": -0.376, "energy_above_hull_meV_per_atom": 0, "cohesive_energy_eV_per_atom": 3.8, "band_gap_eV": 1.18, "gap_is_direct": false, "least_direct_gap_eV": 1.74, "density_g_per_cm3": 5.88, "volume_Å3_per_atom": 22.88, "magnetic_order": "none", "formation_energy_with_spin_orbit_eV_per_atom": -0.345, "band_gap_with_spin_orbit_eV": 1.1, "least_direct_gap_with_spin_orbit_eV": 1.65, "dimensions_of_bonding": 3, "is_polar": true, "nearest_neighbours_Å": {"B–S": 1.89, "B–Se": 2.08, "Tl–S": 3.22}, "neighbours": {"Tl": "3 S (1 at 3.22, 1 at 3.23 and 1 at 3.84 Å) and 7 Se at 3.30 to 3.81 Å [1 more Se at 4.16 Å]", "B": "2 S at 1.89 and 1.91 Å and 2 Se at 2.08 and 2.10 Å", "Se1": "1 B at 2.10 Å, 1 Se at 2.38 Å (B–Se–Se 95°) and 3 Tl (1 at 3.30, 1 at 3.53 and 1 at 3.55 Å)", "Se2": "1 B at 2.08 Å, 1 Se at 2.38 Å (B–Se–Se 88°) and 2 Tl at 3.34 and 3.39 Å", "S": "2 B at 1.89 and 1.91 Å (104° apart) and 3 Tl (1 at 3.22, 1 at 3.23 and 1 at 3.84 Å)"}, "shortest_distances_of_other_pairs_Å": {"Tl–B": 3.75, "Tl–Tl": 3.97}, "lowest_mixture_of_other_formulas": [{"formula": "Tl2B2Se7", "space_group": "C2/c", "share_of_atoms": 0.44, "formation_energy_eV_per_atom": -0.271, "structure_is_from": "the Materials Project"}, {"formula": "TlB3S5", "space_group": "P2_1/c", "share_of_atoms": 0.36, "formation_energy_eV_per_atom": -0.538, "structure_is_by_analogy": true}, {"formula": "TlSe", "space_group": "I4/mcm", "share_of_atoms": 0.16, "formation_energy_eV_per_atom": -0.371, "structure_is_from": "the Materials Project"}, {"formula": "Se", "share_of_atoms": 0.04}], "energy_above_that_mixture_meV_per_atom": -4}, "structure": {"cell": {"a": 7.126, "b": 12.135, "c": 5.877, "beta": 115.78}, "sites": [["Tl", "4a", 0, 0.1729, 0], ["B", "4a", 0.0651, 0.4774, 0.632], ["Se", "4a", 0.2948, 0.0688, 0.5623], ["Se", "4a", 0.4478, 0.1703, 0.9462], ["S", "4a", 0.2288, 0.4573, 0.9832]], "relaxed_in": "r²SCAN+rVV10", "before_relaxation": {"source": "a calculated one, made by putting other elements into a structure from the Materials Project or the Crystallography Open Database and relaxing it with the learned potential PET-OMat", "space_group": "Cc", "cell": {"a": 7.412, "b": 12.617, "c": 5.921, "beta": 114.86}, "sites": [["Tl", "4a", 0, 0.1629, 0], ["B", "4a", 0.0548, 0.4786, 0.617], ["Se", "4a", 0.2966, 0.068, 0.5541], ["Se", "4a", 0.4385, 0.1651, 0.9381], ["S", "4a", 0.2121, 0.4614, 0.9638]]}}, "notes_on_the_results": {"notes": ["Through its 7 Se and 3 S, Tl shares faces with 2 Tl, edges with 4 Tl and 5 B, and corners with 8 Tl and 3 B. Through its 2 Se and 2 S, B shares edges with 5 Tl, and corners with 3 Tl and 2 B (B–S–B 104°).", "The formation energy is relative to hcp Tl, α-rhombohedral B, trigonal Se and orthorhombic S₈.", "The relaxed crystal is itself among the listed phases, one from our own calculations.", "No moments survive from a start with parallel spins.", "The band gap is indirect, from Γ to a point near k = (0.05, 1, 0.28). The least direct gap lies at a point near k = (0, 0, 0.16). Here k is in the reciprocal axes of the conventional cell."], "on_the_method": {"known_error": "On compounds with a large volume per atom in our tests, it missed measured formation enthalpies by 0.06 eV per atom and volumes by 1.7% on average. Its competing phases and elements may have used any of our builds. Put on one zero, their energies agreed within 0.13 meV per atom in nine of ten, but about one magnetic run in fifty ended in another state."}}, "run_times": {"relaxation_and_ground_state": ["Our DFT code, r²SCAN+rVV10 single point, 2 runs (10 atoms): 12 s (36 k-points) and 30 s (48 k-points, spin-polarised) on 4 vCPUs (Intel Xeon).", "Our DFT code, r²SCAN+rVV10 relaxation, 2 runs (10 atoms): 8 s (48 k-points, 8 steps) and 12 s (162 k-points, 2 steps) on 16 vCPUs.", "Our DFT code, r²SCAN+rVV10 single point with band energies (10 atoms, 48 k-points, bands at 98 k-points): 19 s on 16 vCPUs (Intel Xeon).", "Our DFT code, r²SCAN+rVV10 single point with band energies (10 atoms, 48 k-points, bands at 26 k-points): 22 s on 4 vCPUs (Intel Xeon).", "Our DFT code, r²SCAN+rVV10+SOC single point with band energies (10 atoms, 36 k-points, bands at 13 k-points): 7 s on 16 vCPUs (AMD EPYC).", "Together these used 17 vCPU-minutes."]}}